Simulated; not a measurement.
{"formula": "PtIn6Ga2O8", "space_group": "Fm-3m", "property": "effective masses", "method": {"name": "r²SCAN without spin–orbit coupling or phonons, as the bare bands' conductivity masses, averaged over each edge's carriers at 300 K", "program": "The DFT code and BoltzTraP2 26.3.1"}, "notes": ["The distance to the next band is the least at one k-point, among the states within 0.1 eV of the edge.", "Spin–orbit coupling on its heavy atoms can change the masses markedly.", "The remaining notes are on the crystal's structure and ground state.", "The gap of an oxide of Zn, Cd, In or tetravalent Sn in r²SCAN is often half the real one.", "With spin–orbit coupling a gap in r²SCAN is usually too narrow, so it needn't be nearer the real one than the gap without."], "caution": "Some of these results are doubtful; see the notes after them.", "values": {"electron_mass_mₑ": 0.14, "electron_density_of_states_mass_mₑ": 0.14, "effective_density_of_conduction_states_at_300_K_per_cm3": 1.3e+18, "conduction_bottom_at": "Γ", "distance_to_the_next_conduction_band_eV": 3.12, "hole_mass_mₑ": 5.5, "hole_density_of_states_mass_mₑ": 29, "effective_density_of_valence_states_at_300_K_per_cm3": 3.9e+21, "valence_top_at": "L", "distance_to_the_next_valence_band_eV": 0.0}, "structure": {"cell": {"a": 10.029}, "sites": [["Pt", "4a", 0, 0, 0], ["In", "24e", 0.2536, 0, 0], ["Ga", "8c", 0.25, 0.25, 0.25], ["O", "32f", 0.3587, 0.3587, 0.3587]], "relaxed_in": "r²SCAN", "starting_structure": "a calculated one from the Materials Project"}, "ground_state": {"method": "r²SCAN", "program": "dft", "energy_above_hull_meV_per_atom": 0, "magnetic_order": "none"}, "notes_on_the_results": {"notes": ["Two bands meet at the valence top."], "on_the_method": {"known_error": "We have no test on bands as narrow as its holes', whose masses depend strongly on the functional, and whose real carriers often hop as small polarons, while in our tests the electrons' masses of 12 semiconductors were 8% off HSE06's."}}, "run_times": {"this_property": ["r²SCAN single point with band energies, 2 runs (17 atoms, 5×5×5 k-mesh): 6 s (bands at 1 k-point) and 12 s (bands at 16 k-points) on 4 vCPUs (AMD EPYC).", "r²SCAN single point with band energies, 5 runs (17 atoms, 5×5×5 k-mesh): from 10 s (bands at 92 k-points) to 35 s (bands at 320 k-points) on 16 vCPUs, summing to 1.8 min.", "BoltzTraP2, band interpolation and Boltzmann transport (17 atoms, 4 bands, 453 irreducible k-points): 13 s on 4 vCPUs (AMD EPYC).", "Together these used 31 vCPU-minutes."]}}